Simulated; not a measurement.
{"formula": "Rb4OBr2", "space_group": "I4/mmm", "property": "spin–orbit splittings at the band edges", "method": {"name": "r²SCAN with spin–orbit coupling", "program": "dft", "known_error": "In our tests on 11 semiconductors with no atom heavier than tellurium, r²SCAN's split-off energies were typically 5% under the measured ones (in Carrier and Wei, arXiv:cond-mat/0403409), while its gaps are usually too narrow, and its spin splittings have had only one test against measurement (Sakano et al., arXiv:1205.3005)."}, "notes": ["The bands, and so the gap, were made self-consistent with spin–orbit coupling, with no atom moved.", "The crystal has an inversion, which with time reversal keeps every level twofold, so no band's spins are split."], "caution": "The crystal's structure or ground state is in some doubt; see the notes after the results.", "structure": {"cell": {"a": 5.376, "c": 17.127}, "sites": [["Rb", "4c", 0, 0.5, 0], ["Rb", "4e", 0, 0, 0.1555], ["O", "2a", 0, 0, 0], ["Br", "4e", 0, 0, 0.3584]], "relaxed_in": "r²SCAN+rVV10", "starting_structure": "a measured one from the Crystallography Open Database"}, "values": {"r²SCAN_gap_without_the_coupling_eV": 0.92, "r²SCAN_gap_with_the_coupling_eV": 0.92, "valence_top_at": "Γ", "conduction_bottom_at": "Γ", "valence_spin_splitting_meV": 0, "valence_spin_splitting_coefficient_α_eV_Å": 0, "conduction_spin_splitting_meV": 0, "conduction_spin_splitting_coefficient_α_eV_Å": 0}, "ground_state": {"method": "r²SCAN+rVV10", "program": "dft", "energy_above_hull_meV_per_atom": 17, "magnetic_order": "none"}, "notes_on_the_results": {"notes": ["Without the coupling, neither edge is a threefold level that lies clear of the other bands, so no split-off energy is given.", "The remaining notes are on the crystal's structure and ground state.", "At its size, the gap in r²SCAN+rVV10 is typically 20 to 40% too narrow, by our tests, and can be under half the real one."]}, "run_times": {"this_property": ["r²SCAN single point, 2 runs (7 atoms): 6 s (36 k-points) and 8 s (147 k-points) on 4 vCPUs (AMD EPYC).", "r²SCAN single point with band energies, 2 runs (7 atoms, 100 k-points): 8 s (bands at 3 k-points) and 12 s (bands at 60 k-points) on 4 vCPUs (AMD EPYC).", "r²SCAN+SOC single point with band energies (7 atoms, 75 k-points, with a search for the band edges over many further k-points): 8 s on 16 vCPUs (AMD EPYC).", "Together these used 4.4 vCPU-minutes."]}}